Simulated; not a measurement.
{"stack_from_the_bottom_up": "W(110) | 4 atomic planes of TiN(001) | W(110)", "subject": "The electrical resistance and the adhesion of a thin crystalline layer between two conductors, as at the floor of a via in a chip's wiring.", "series": ["Conductors on both sides of 4 atomic planes of TiN(001) (what changes is the conductor, and with it the match of the lattices)", "Films of TiN(001) between two crystals of W(110) (what changes is the film's thickness)", "Liners between two crystals of W(110) (what changes is the liner, which is one sheet, a film of about 1 nm, or a few such films)"], "method": {"structure": "Plane-wave PAW r²SCAN in our DFT code, at 0 K, with a smooth cutoff centred on 510 eV and no spin–orbit coupling. The slab has 240 atoms and 107 Å², with vacuum beyond it and a dipole correction. Its crystals share one plane lattice, at which each bulk was relaxed along the normal. Each lead's outer planes keep that bulk's spacing, and the upper ones move as one block. The rest was relaxed with 8 k-points in the plane and 0.2 eV of Gaussian smearing, without spin.", "search": "The learned potentials PET-MAD-XS and PET-MAD proposed forms, in 630 relaxations and short anneals. Those varied each crystal's translation and twin, and the number of each lead's atoms at its face (by whole formula units), which come from or go to its bulk. 2 of 2 independent searches ended within 0.01 J/m² of PET-MAD's lowest. r²SCAN relaxed 5 forms, and the lowest that kept both leads' crystals whole is given. The faces, their terminations and orientation, and the repeat were chosen, and not searched. The interfaces were kept sharp, so mixing and reaction weren't tried.", "resistance": "Landauer transmission at zero bias between two semi-infinite perfect crystals, from plane-wave PAW DFT in our DFT code, in r²SCAN, PBEsol and LAK (the meta-GGA of Lebeda, Aschebrock and Kümmel), all on one structure. The junction's potential comes from a slab of 390 atoms, with about 15 Å or more of each crystal, k-points that span 38 Å or more, a Gaussian smearing of 0.1 eV and no search for lower electronic states. Each crystal's potential comes from a bulk run of its own. The plane waves fade out smoothly around 510 eV in r²SCAN, 480 eV in PBEsol and 570 eV in LAK. The conductance per area, G, is averaged over the electrons' energies at 300 K, with the atoms at rest, and is summed over 50 inequivalent k-points in r²SCAN, on a fixed mesh of 12×8. With G₁ and G₂ the perfect crystals' ballistic conductances, the specific resistance is 1/G − (1/G₁ + 1/G₂)/2, a formula that takes the arriving electrons' directions to be randomised. 1 fΩ m² is 10⁻¹⁵ Ω m².", "adhesion": "The work of adhesion parts two materials. A bare lead is left with a perfect, pure face, for which any atoms come from or go to its bulk, and a film stays on its other side. The stack has the same layers from both ends, so only its upper side was parted. Each half keeps the stack's plane lattice, and was shaken and relaxed by r²SCAN, with no search for reconstructions. The energies are single points with 18 k-points and 0.15 eV of smearing, extrapolated to none, each with a search for lower electronic states, which tries other magnetic orders in r²SCAN only. PBEsol and RPBE use r²SCAN's structures, scaled evenly to their own mean volume of the two leads."}, "checks_and_errors": {"resistance": "This method missed its lab check. On sharp joins of 27 pairs of elemental metals, the main method differed from the resistances measured in cold, mostly sputtered multilayers by a factor of 1.8 on average, with 16 too high, and several off by over threefold. A magnet counted by a quarter of the sum of its two spins' resistances. Without the 4 pairs that mix most in those samples the mean factor was 1.6. Where two pairs' measurements differ by over 75%, it ordered them rightly 83% of the time. Through a layer of h-BN it was many orders of magnitude under the one measurement, whose transferred sheet may not have been in clean contact. We found no usable measurement for a conducting liner, a residue or a compound's join. As a second code, SIESTA with TBtrans repeated 88 of our smaller junctions in PBEsol, on the same structures and by the same formula. Of those, 53 had a liner or residue, and 81 were drawn at random. It gave no result on 2 more. It hadn't finished 2 more. Our DFT code's whole resistance differed from SIESTA's by a median 1.9%, and by at most 17%.", "adhesion": "Works of adhesion missed our lab check, on 12 similar pairs, nearly all with Cu. Clean cells at 0 K differed from the measurements, most of which were made hot, by 99% of their size on average (10 too high).", "our_tests_of_these_stacks": "In 12 stacks, longer leads with refined k-points moved the resistance by under 4%, but by 9% through graphene. In eight, denser k-points moved the work by under 1%. Relaxing 4 Å more of each lead moved the work by up to 3%, and the resistance by up to 4% in six joins and by 5, 9 and 21% through three crystalline films. In 11 such stacks drawn at random, a search of twice the effort from another seed found a form over 0.01 J/m² lower once, by 0.08 J/m². The match matters more: Mo(001) | TiN(001) | Mo(001) had about three times the resistance and twice the adhesion with Mo[100] along TiN[110], atom for atom, as with their cube axes aligned, at 8:9 cells.", "limits": "The film has no vacancies or grain boundaries, and its atoms are at rest, so it lacks a real film's own resistivity, and its resistance needn't rise with its thickness. A real liner is often amorphous, off its formula or oxidised. A small repeat has no widely spaced misfit dislocations, and fixes the crystals' orientation and strain."}, "layers_in_r²SCAN": {"lower W": {"crystal": "bcc", "surface_cells": 15, "principal_strains_in_the_plane_percent": [1.1, -0.8], "strain_along_the_normal_percent": -0.1}, "TiN": {"crystal": "rock salt", "surface_cells": 12, "principal_strains_in_the_plane_percent": [1.7, -2.2], "height_from_its_lowest_atom_to_its_highest_A": 6.62, "mean_and_largest_distance_of_an_atom_from_its_crystal's_site_A": [0.08, 0.13], "least_angle_between_its_closest_rows_of_metal_atoms_and_those_of_the_crystal_below_deg": 8}, "upper W": {"crystal": "bcc", "surface_cells": 15, "principal_strains_in_the_plane_percent": [1.1, -0.8], "strain_along_the_normal_percent": -0.1, "least_angle_between_its_closest_rows_of_metal_atoms_and_those_of_the_crystal_below_deg": 8}, "atoms_added_to_the_lower_and_the_upper_lead's_perfect_face": [-3, -3]}, "resistance": {"by_method": {"r²SCAN": {"specific_resistance_fOhm_m2": 2.67, "conductance_per_fOhm_m2": 0.2552, "perfect_crystal's_ballistic_conductance_per_fOhm_m2": 0.799, "percent_of_channels_reflected": 68.0, "change_in_the_resistance_on_every_other_k_point_percent": -1.3}, "PBEsol": {"specific_resistance_fOhm_m2": 2.62, "conductance_per_fOhm_m2": 0.2666, "perfect_crystal's_ballistic_conductance_per_fOhm_m2": 0.885, "percent_of_channels_reflected": 69.9, "change_in_the_resistance_on_every_other_k_point_percent": -1.1}, "LAK": {"specific_resistance_fOhm_m2": 2.87, "conductance_per_fOhm_m2": 0.2319, "perfect_crystal's_ballistic_conductance_per_fOhm_m2": 0.695, "percent_of_channels_reflected": 66.6, "change_in_the_resistance_on_every_other_k_point_percent": -1.0}, "PBEsol+SOC": {"no_result": "It ran out of memory."}}, "range_across_methods_as_percent_of_their_mean": 9.3, "what_it_adds_to_a_via_of_10_by_10_nm_in_r²SCAN_ohm": 26.7}, "adhesion": {"TiN | upper W": {"work_of_adhesion_J_m2": {"r²SCAN": 2.38, "PBEsol": 2.67, "RPBE": 1.83}, "work_functions_of_the_parted_faces_in_r²SCAN_eV": {"lower half": 2.76, "upper half": 4.85}}}, "with_copper_for_comparison": {"Cu(111) | 4 atomic planes of TiN(001) | Cu(111)": {"specific_resistance_fOhm_m2": {"r²SCAN": 2.28, "PBEsol": 2.24, "LAK": 2.31}, "work_of_adhesion_J_m2": {"r²SCAN": 1.35, "PBEsol": 1.46, "RPBE": 0.74}}}, "bonds_and_charges_in_r²SCAN": {"lower W | TiN": {"spacing_of_the_two_first_layers_A": 2.09, "their_ranges_of_heights_A": [0.11, 0.25], "pairs_of_the_two_materials": {"W-N": {"shortest_A": 2.1, "within_2.59_A": {"per_nm2": 11.2, "mean_A": 2.14}}, "W-Ti": {"shortest_A": 2.65, "within_3.48_A": {"per_nm2": 44.9, "mean_A": 2.99}}}, "atoms_at_the_interface": {"lower W": {"W": {"atoms": 12, "mean_bader_charge_e": 0.09}}, "TiN": {"Ti": {"atoms": 12, "mean_bader_charge_e": 1.67}, "N": {"atoms": 12, "mean_bader_charge_e": -1.8}}}}, "TiN | upper W": {"spacing_of_the_two_first_layers_A": 2.09, "their_ranges_of_heights_A": [0.25, 0.11], "pairs_of_the_two_materials": {"N-W": {"shortest_A": 2.1, "within_2.59_A": {"per_nm2": 11.2, "mean_A": 2.14}}, "Ti-W": {"shortest_A": 2.65, "within_3.48_A": {"per_nm2": 44.9, "mean_A": 2.99}}}, "atoms_at_the_interface": {"TiN": {"Ti": {"atoms": 12, "mean_bader_charge_e": 1.67}, "N": {"atoms": 12, "mean_bader_charge_e": -1.8}}, "upper W": {"W": {"atoms": 12, "mean_bader_charge_e": 0.09}}}}, "the leads' deeper relaxed planes": {"lower W": {"W": {"atoms": 30, "mean_bader_charge_e": 0.0}}, "upper W": {"W": {"atoms": 30, "mean_bader_charge_e": 0.0}}}, "net_bader_charge_e_per_nm2": {"lower W": 1.0, "TiN": -1.9, "upper W": 1.0}}, "structure": {"about": "The relaxed slab. Its first 30 atoms and its next 30 are perfect crystal, which the lower and the upper lead continue.", "cell_A": [[8.3103, 0.0, 0.0], [3.8502, 12.8571, 0.0], [0.0, 0.0, 42.0]], "atoms_A": [["W", 9.985, 11.143, 8.738], ["W", 0.0, 0.0, 8.738], ["W", 2.175, 1.714, 8.738], ["W", 4.351, 3.429, 8.738], ["W", 6.526, 5.143, 8.738], ["W", 8.702, 6.857, 8.738], ["W", 2.567, 8.571, 8.738], ["W", 4.742, 10.286, 8.738], ["W", 6.918, 12.0, 8.738], ["W", 5.243, 0.857, 8.738], ["W", 7.418, 2.571, 8.738], ["W", 1.283, 4.286, 8.738], ["W", 3.459, 6.0, 8.738], ["W", 5.634, 7.714, 8.738], ["W", 7.81, 9.429, 8.738], ["W", 3.209, 10.714, 6.5], ["W", 5.384, 12.428, 6.5], ["W", 3.709, 1.286, 6.5], ["W", 5.885, 3.0, 6.5], ["W", 8.06, 4.714, 6.5], ["W", 1.925, 6.429, 6.5], ["W", 4.101, 8.143, 6.5], ["W", 6.276, 9.857, 6.5], ["W", 8.451, 11.571, 6.5], ["W", 6.777, 0.429, 6.5], ["W", 0.642, 2.143, 6.5], ["W", 2.817, 3.857, 6.5], ["W", 4.993, 5.571, 6.5], ["W", 7.168, 7.286, 6.5], ["W", 9.343, 9.0, 6.5], ["W", 2.919, 5.579, 32.642], ["W", 9.054, 3.864, 32.642], ["W", 6.878, 2.15, 32.642], ["W", 4.703, 0.436, 32.642], ["W", 6.378, 11.579, 32.642], ["W", 4.202, 9.864, 32.642], ["W", 10.337, 8.15, 32.642], ["W", 8.162, 6.436, 32.642], ["W", 5.986, 4.721, 32.642], ["W", 3.811, 3.007, 32.642], ["W", 1.635, 1.293, 32.642], ["W", 11.621, 12.436, 32.642], ["W", 9.445, 10.721, 32.642], ["W", 7.27, 9.007, 32.642], ["W", 5.094, 7.293, 32.642], ["W", 4.453, 5.15, 34.88], ["W", 2.277, 3.436, 34.88], ["W", 8.412, 1.721, 34.88], ["W", 6.237, 0.007, 34.88], ["W", 7.911, 11.15, 34.88], ["W", 5.736, 9.436, 34.88], ["W", 3.561, 7.721, 34.88], ["W", 9.695, 6.007, 34.88], ["W", 7.52, 4.293, 34.88], ["W", 5.345, 2.579, 34.88], ["W", 3.169, 0.864, 34.88], ["W", 4.844, 12.007, 34.88], ["W", 10.979, 10.293, 34.88], ["W", 8.803, 8.579, 34.88], ["W", 6.628, 6.864, 34.88], ["W", 1.069, 1.461, 15.375], ["W", 3.152, 3.631, 15.401], ["W", 10.029, 5.96, 15.483], ["W", 3.829, 7.956, 15.489], ["W", 5.912, 9.873, 15.484], ["W", 8.123, 11.803, 15.4], ["W", 6.349, 1.122, 15.375], ["W", 7.815, 3.917, 15.417], ["W", 5.348, 5.557, 15.48], ["W", 7.44, 7.483, 15.486], ["W", 9.559, 9.475, 15.478], ["W", 3.459, 11.522, 15.417], ["W", 6.768, 11.99, 13.213], ["W", 5.159, 0.842, 13.127], ["W", 7.477, 2.549, 13.196], ["W", 1.356, 4.228, 13.219], ["W", 3.506, 5.961, 13.252], ["W", 5.634, 7.715, 13.264], ["W", 7.762, 9.468, 13.252], ["W", 9.913, 11.199, 13.218], ["W", 8.251, 0.024, 13.196], ["W", 2.26, 1.729, 13.127], ["W", 4.5, 3.438, 13.212], ["W", 6.631, 5.16, 13.209], ["W", 8.739, 6.856, 13.241], ["W", 10.841, 8.57, 13.239], ["W", 4.637, 10.27, 13.209], ["W", 8.415, 11.56, 10.975], ["W", 6.76, 0.435, 10.956], ["W", 0.659, 2.136, 10.956], ["W", 2.853, 3.868, 10.975], ["W", 5.019, 5.579, 10.997], ["W", 7.174, 7.295, 10.993], ["W", 9.318, 9.004, 10.995], ["W", 11.479, 10.713, 10.981], ["W", 5.356, 12.418, 10.956], ["W", 3.71, 1.286, 10.943], ["W", 5.913, 3.011, 10.956], ["W", 8.1, 4.716, 10.981], ["W", 1.95, 6.425, 10.995], ["W", 4.095, 8.133, 10.993], ["W", 6.25, 9.849, 10.997], ["Ti", 1.525, 3.499, 17.523], ["Ti", 7.741, 5.601, 17.545], ["Ti", 5.634, 7.714, 17.594], ["Ti", 3.525, 9.839, 17.54], ["Ti", 9.751, 11.932, 17.521], ["Ti", 3.711, 1.291, 17.381], ["Ti", 3.577, 5.635, 17.588], ["Ti", 9.794, 7.72, 17.604], ["Ti", 7.701, 9.799, 17.59], ["Ti", 5.552, 12.011, 17.397], ["Ti", 7.865, 1.28, 17.543], ["Ti", 5.715, 3.428, 17.391], ["N", 9.821, 5.638, 17.599], ["N", 7.693, 7.682, 17.611], ["N", 5.638, 9.871, 17.578], ["N", 11.809, 11.943, 17.559], ["N", 5.809, 1.285, 17.425], ["N", 3.604, 3.436, 17.446], ["N", 3.578, 7.755, 17.628], ["N", 9.764, 9.799, 17.601], ["N", 7.668, 12.0, 17.437], ["N", 1.611, 1.293, 17.424], ["N", 7.773, 3.494, 17.549], ["N", 5.632, 5.564, 17.582], ["Ti", 9.847, 5.595, 19.632], ["Ti", 7.7, 7.703, 19.669], ["Ti", 5.597, 9.879, 19.607], ["Ti", 11.788, 11.967, 19.599], ["Ti", 5.783, 1.302, 19.516], ["Ti", 3.656, 3.423, 19.536], ["Ti", 3.573, 7.735, 19.682], ["Ti", 9.749, 9.838, 19.65], ["Ti", 7.613, 12.018, 19.517], ["Ti", 1.636, 1.277, 19.518], ["Ti", 7.794, 3.457, 19.573], ["Ti", 5.664, 5.559, 19.628], ["N", 9.795, 7.714, 19.717], ["N", 7.667, 9.864, 19.668], ["N", 5.548, 12.003, 19.583], ["N", 7.866, 1.29, 19.609], ["N", 5.724, 3.431, 19.576], ["N", 3.601, 5.578, 19.682], ["N", 3.521, 9.853, 19.682], ["N", 9.692, 12.003, 19.606], ["N", 3.709, 1.288, 19.513], ["N", 1.577, 3.435, 19.613], ["N", 7.756, 5.576, 19.671], ["N", 5.634, 7.721, 19.705], ["Ti", 9.796, 7.705, 21.863], ["Ti", 7.641, 9.897, 21.78], ["Ti", 5.522, 11.985, 21.772], ["Ti", 7.879, 1.304, 21.71], ["Ti", 5.733, 3.412, 21.747], ["Ti", 3.613, 5.584, 21.843], ["Ti", 3.506, 9.846, 21.862], ["Ti", 9.681, 12.026, 21.728], ["Ti", 3.696, 1.272, 21.697], ["Ti", 1.606, 3.448, 21.751], ["Ti", 7.786, 5.55, 21.805], ["Ti", 5.633, 7.73, 21.861], ["N", 9.738, 9.861, 21.772], ["N", 7.598, 12.011, 21.697], ["N", 1.635, 1.286, 21.674], ["N", 7.824, 3.431, 21.708], ["N", 5.692, 5.572, 21.766], ["N", 3.56, 7.718, 21.866], ["N", 11.763, 12.0, 21.711], ["N", 5.785, 1.293, 21.662], ["N", 3.668, 3.429, 21.697], ["N", 9.856, 5.576, 21.802], ["N", 7.714, 7.717, 21.77], ["N", 5.571, 9.861, 21.796], ["Ti", 9.679, 9.932, 23.857], ["Ti", 7.594, 12.025, 23.839], ["Ti", 1.635, 1.292, 23.785], ["Ti", 7.839, 3.406, 23.834], ["Ti", 5.744, 5.508, 23.855], ["Ti", 3.558, 7.716, 23.998], ["Ti", 11.729, 12.065, 23.789], ["Ti", 5.785, 1.287, 23.775], ["Ti", 3.692, 3.372, 23.791], ["Ti", 9.864, 5.579, 23.988], ["Ti", 7.714, 7.727, 23.836], ["Ti", 5.567, 9.853, 23.982], ["N", 9.665, 12.065, 23.778], ["N", 3.691, 1.252, 23.751], ["N", 1.637, 3.443, 23.797], ["N", 7.807, 5.513, 23.83], ["N", 5.658, 7.714, 23.955], ["N", 3.452, 9.864, 23.941], ["N", 7.886, 1.325, 23.767], ["N", 5.758, 3.369, 23.78], ["N", 3.665, 5.571, 23.933], ["N", 9.77, 7.722, 23.953], ["N", 7.621, 9.921, 23.82], ["N", 5.481, 11.993, 23.801], ["W", 6.2, 7.545, 26.004], ["W", 4.118, 5.376, 25.978], ["W", 5.55, 3.047, 25.896], ["W", 3.441, 1.051, 25.89], ["W", 5.207, 11.991, 25.895], ["W", 11.307, 10.061, 25.979], ["W", 9.23, 7.885, 26.004], ["W", 7.764, 5.09, 25.962], ["W", 1.921, 3.449, 25.899], ["W", 8.14, 1.524, 25.893], ["W", 9.87, 12.389, 25.9], ["W", 7.66, 10.342, 25.962], ["W", 4.351, 9.874, 28.167], ["W", 10.42, 8.165, 28.252], ["W", 8.102, 6.458, 28.184], ["W", 5.913, 4.779, 28.16], ["W", 3.763, 3.046, 28.128], ["W", 1.636, 1.292, 28.116], ["W", 11.668, 12.396, 28.127], ["W", 9.517, 10.665, 28.161], ["W", 7.329, 8.983, 28.183], ["W", 5.009, 7.278, 28.253], ["W", 2.769, 5.569, 28.168], ["W", 8.949, 3.847, 28.17], ["W", 6.841, 2.151, 28.139], ["W", 4.739, 0.437, 28.141], ["W", 6.483, 11.594, 28.171], ["W", 11.015, 10.304, 30.405], ["W", 8.82, 8.572, 30.424], ["W", 6.611, 6.871, 30.424], ["W", 4.416, 5.139, 30.405], ["W", 2.251, 3.428, 30.383], ["W", 8.406, 1.712, 30.387], ["W", 6.262, 0.004, 30.385], ["W", 7.951, 11.151, 30.399], ["W", 5.764, 9.446, 30.424], ["W", 3.56, 7.721, 30.437], ["W", 9.667, 5.996, 30.424], ["W", 7.48, 4.292, 30.399], ["W", 5.319, 2.583, 30.385], ["W", 3.175, 0.874, 30.387], ["W", 4.87, 12.015, 30.383]]}, "run_times": ["r²SCAN relaxation of a bulk crystal, in our DFT code, 2 runs (1 to 2 atoms): 4 to 6 s each on 8 vCPUs (AMD EPYC).", "r²SCAN relaxation of the bulk crystals on their common plane lattice, in our DFT code (2 atoms): 85 s on 16 vCPUs (AMD EPYC).", "search for the stack's forms with the learned potentials PET-MAD-XS and PET-MAD, 2 runs (240 atoms): 2,585 to 3,487 s each on 16 vCPUs (AMD EPYC, Intel Xeon).", "r²SCAN relaxation of the stack, in our DFT code, 4 runs (239 to 242 atoms): 46 to 68 s each on one H200.", "r²SCAN single point of a strained bulk crystal, in our DFT code (1 atoms): 53 s on 16 vCPUs (Intel Xeon).", "r²SCAN relaxation of the stack, in our DFT code (241 atoms): 70 s on one H100.", "r²SCAN single point, in our DFT code, 2 runs (75 to 240 atoms): 41 to 143 s each on one H200.", "r²SCAN relaxation of one of the parted halves, in our DFT code, 2 runs (75 to 168 atoms): 14 to 27 s each on one H200.", "r²SCAN single point, in our DFT code (168 atoms): 94 s on one H100.", "PBEsol relaxation of a bulk crystal, in our DFT code (1 atoms): 8 s on 16 vCPUs (AMD EPYC).", "PBEsol single point, in our DFT code, 3 runs (75 to 240 atoms): 27 to 68 s each on one H200.", "RPBE relaxation of a bulk crystal, in our DFT code (1 atoms): 7 s on 16 vCPUs (AMD EPYC).", "RPBE single point, in our DFT code, 3 runs (75 to 240 atoms): 28 to 78 s each on one H200.", "PBEsol single point of a strained bulk crystal, in our DFT code (1 atoms): 29 s on 16 vCPUs (AMD EPYC).", "RPBE single point of a strained bulk crystal, in our DFT code (1 atoms): 31 s on 16 vCPUs (AMD EPYC).", "r²SCAN transmission in our DFT code (390 atoms): 242 s on one H200.", "PBEsol transmission in our DFT code (390 atoms): 229 s on one H200.", "LAK transmission in our DFT code (390 atoms): 289 s on one H200.", "transmission in our DFT code, with no result as it ran out of memory: 121 s on one H100.", "PBEsol+SOC transmission in our DFT code, in which at least one calculation stopped for want of memory, 2 runs: 4 to 618 s each on 32 vCPUs (AMD EPYC, Intel Xeon)."]}